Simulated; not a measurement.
{"formula": "Mg4Ir", "space_group": "I4/m", "property": "optical response and colour of a metal", "method": {"name": "r²SCAN", "program": "dft", "known_error": "In our tests on 21 metals, its reflectance near 633 nm missed the measured one by 4 percentage points in the median, but by 19 to 28 in copper, TiN and AuAl₂, and in an earlier test by 38 in VN."}, "notes": ["The spectrum is that of independent particles, without local fields or spin–orbit coupling. The free electrons' damping isn't calculated, but taken as 0.1 eV. The transitions between bands are smeared by 0.1 eV, and their lifetimes, which would smooth peaks and dips, are left out.", "A reflectance is a flat surface's at normal incidence, and the colour is that of its mirror reflection in daylight. They and ε are means over polarisations. The film is free-standing and has that mean ε, and the sunlight is AM1.5G. The sphere is far smaller than the wavelength, and a value for a range is a mean over photon energy. The dip is the lowest clear local minimum from 390 to 750 nm, and its place is only rough.", "The lowest plasmon is taken as the first energy at which ε₁ rises through zero with an ε₂ under 2, or under 5 if that zero is sharp. The strongest peak of energy loss can lie far higher. Over 8 eV ε₁ often grazes zero, so the plasmon can be many eV wide, and another zero could have counted. Its energy hasn't been tested against measurement."], "values": {"unscreened_plasma_energy_of_free_electrons_eV": 4.88, "least_unscreened_plasma_energy_over_polarisations_eV": 4.7, "polarisation_of_plasmon_and_onset": "none, as they are those of the mean ε", "lowest_plasmon_eV": 14.18, "interband_onset_eV": null, "reflectance_percent": {"450 nm": 50, "550 nm": 57, "633 nm": 54, "650 nm": 54}, "permittivity_at_633_nm": {"ε1": 0.02, "ε2": 21}, "dip_in_reflectance": {"wavelength_nm": 440, "reflectance_percent": 49}, "interband_ε2": {"0.5 eV": 26, "0.75 eV": 32, "1 eV": 35, "1.25 eV": 32, "1.5 eV": 20, "2 eV": 21, "3 eV": 17, "5 eV": 4.9}, "colour_CIELAB": {"L*": 80, "a*": -3, "b*": 5, "C*": 6}, "sunlight_absorbed_by_an_opaque_piece_percent": 40, "daylight_through_a_10_nm_film_percent": 23, "width_of_hyperbolic_range_eV": 0.0, "absorption_of_a_small_sphere_in_water_um2_per_um3": {"400 to 700 nm": 16, "700 to 1350 nm": 5.8}, "mean_interband_ε2_from_800_to_2500_nm": 30}, "structure": {"cell": {"a": 6.464, "c": 4.259}, "sites": [["Mg", "8h", 0.2136, 0.3871, 0], ["Ir", "2a", 0, 0, 0]], "relaxed_in": "r²SCAN", "starting_structure": "a calculated one from the Alexandria database"}, "ground_state": {"method": "r²SCAN", "program": "dft", "energy_above_hull_meV_per_atom": 83, "magnetic_order": "none"}, "notes_on_the_results": {"notes": ["The free electrons' plasma energy is 4.88 eV (4.7 across c and 5.2 along c). The mean ε₁ first rises through zero at 1.81 eV, but with an ε₂ of 19 that is too damped to count as a plasmon. The lowest zero that is sharp, or has little loss, is the plasmon at 14.18 eV.", "Up to 8 eV, the mean ε₂ of the transitions between bands has a local peak of 35 at 1.0 eV. It is already over 1 at 0.3 eV, the lowest energy that is looked at, so no onset is given. A clear window, in which it stays under 1 just above the plasmon, is looked for only where the plasmon lies under 5 eV.", "At 633 nm, by axis, ε is −1.3 + 21i across c and 2.7 + 20i along c. Depending on the polarisation, it reflects 56% across c and 52% along c, a contrast of 4 points.", "The absorption of a small sphere of it in water has no strong, clear peak between 0.5 and 5 eV, but rises to 105 μm² per μm³ by 5 eV. The sphere's plasmon needs ε₁ near −3.5 and a small ε₂.", "From 1.63 eV to 2.10 eV, ε₁ is negative for one polarisation and positive for another, and that is the widest of several such stretches. But to count as hyperbolic it has to be larger in size than ε₂ in both, and no such range is 0.05 eV wide. Within that stretch it comes nearest at 1.74 eV, where ε is −2.6 + 18i across c and 2.4 + 18i along c."]}, "run_times": {"this_property": ["r²SCAN single point with independent-particle optics (5 atoms, 640 k-points, 320-point k-mesh for the optics, 62 bands, k·p interpolation between the k-points): 23 s on 4 vCPUs (AMD EPYC)."]}}